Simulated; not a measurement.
{"formula": "TiCr2Ni9", "space_group": "P4/mmm", "property": "electric field gradients and quadrupole couplings", "method": {"name": "r²SCAN", "program": "our DFT code", "known_error": "In our tests on 74 crystals, none a known magnet or with a U, 83 quadrupole couplings lay typically 10% from the measured ones, but small ones can be far off, and in four salts with nearly degenerate d orbitals Fe's Mössbauer splittings were mostly 1.6 to 3 times too large."}, "notes": ["The gradients are for atoms at rest. Vzz is the tensor's principal value of largest size. A coupling is the size of eQVzz/h, for the isotope's tabulated quadrupole moment Q (Stone, IAEA, INDC(NDS)-0833, 2021). A site's number counts its element's sites in the structure's order.", "The gradient at Ni1, Ni2, Ni3 and Ni4 is less sure than the known error says. In our repeats of gradients over 0.3 × 10²¹ V/m² that passed our other checks, our DFT code's and VASP's sizes differed by over a quarter at 17 of 48 sites of Ni and 12 of 44 of Ir, against 4% of all others.", "The gradients are those of the magnetic state, whose order, uneven filling of the orbitals or slight distortion can give a site a gradient or an asymmetry that the structure's symmetry forbids. Where it makes a site's atoms differ, the largest is given. An NQR line leaves out the hyperfine field of that order, which would split it.", "The remaining notes are on the crystal's structure and ground state.", "r²SCAN puts the magnetic metals Cr, Fe and Co too low in energy beside many of their compounds, so one that has been made can seem unstable, most of all where that element is among its competing phases.", "r²SCAN can give a metal moments that are too large, or that the real one lacks, and can choose the wrong order."], "caution": "Some of these results are doubtful; see the notes after them.", "structure": {"cell": {"a": 3.543, "c": 10.643}, "sites": [["Ti", "1a", 0, 0, 0], ["Cr", "2g", 0, 0, 0.3364], ["Ni", "1c", 0.5, 0.5, 0], ["Ni", "2e", 0, 0.5, 0.5], ["Ni", "2h", 0.5, 0.5, 0.3336], ["Ni", "4i", 0, 0.5, 0.1684]], "relaxed_in": "r²SCAN", "starting_structure": "a calculated one from the Alexandria database"}, "values": {"sites": {"Ti": {"Vzz_1e21_V_per_m2": -0.06, "asymmetry": 0.0, "Vzz_axis": "along c", "isotope": "49Ti", "quadrupole_coupling_size_MHz": 0.368, "highest_NQR_line_MHz": 0.079}, "Cr": {"Vzz_1e21_V_per_m2": -0.06, "asymmetry": 0.0, "isotope": "53Cr", "quadrupole_coupling_size_MHz": 0.201, "highest_NQR_line_MHz": 0.101}, "Ni1": {"Vzz_1e21_V_per_m2": -3.59, "asymmetry": 0.0, "isotope": "61Ni", "quadrupole_coupling_size_MHz": 14.0, "highest_NQR_line_MHz": 7.02}, "Ni2": {"Vzz_1e21_V_per_m2": -2.97, "asymmetry": 0.13, "isotope": "61Ni", "quadrupole_coupling_size_MHz": 11.6, "highest_NQR_line_MHz": 5.82}, "Ni3": {"Vzz_1e21_V_per_m2": -2.52, "asymmetry": 0.0, "isotope": "61Ni", "quadrupole_coupling_size_MHz": 9.86, "highest_NQR_line_MHz": 4.93}, "Ni4": {"Vzz_1e21_V_per_m2": -2.23, "asymmetry": 0.15, "isotope": "61Ni", "quadrupole_coupling_size_MHz": 8.74, "highest_NQR_line_MHz": 4.38}}}, "ground_state": {"method": "r²SCAN", "program": "our DFT code", "energy_above_hull_meV_per_atom": 25, "magnetic_order": "ferromagnetic"}, "notes_on_the_results": {"notes": ["At Ti, a coarser mesh of k-points changes the gradient by 24%.", "At Cr, Ni1, Ni2, Ni3 and Ni4, a coarser mesh of k-points may change the gradient by up to a quarter, or by 0.04 × 10²¹ V/m² where it is small."]}, "run_times": {"this_property": ["Our DFT code, r²SCAN single point with electric field gradients, 2 runs (12 atoms, spin-polarised): 49 s (726 k-points) and 67 s (1,296 k-points) on 16 vCPUs (AMD EPYC)."]}}